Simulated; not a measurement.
{"formula": "Cu4SiP8", "space_group": "I4_1/a", "property": "point defect", "of": {"defect": "interstitial H"}, "method": {"name": "r²SCAN supercell at one k-point, searched from several starting structures in PBEsol, corrected for its size, and set against HSE06's band edges", "program": "VASP 6.6.1, with our DFT code for the band edges and the permittivity, and pydefect 0.10.1 for the correction", "known_error": "This sort of defect wasn't checked systematically, but donors' levels deeper than 0.1 eV were 0.4 eV from measured ones on average, and anion vacancies' 0.6 eV; formation energies were 0.5 eV off for Schottky and Frenkel pairs, nearly all in halides, and a like calculation of neutral oxygen vacancies was 0.8 eV off."}, "notes": ["Charges from +1 to −1 were calculated, in a supercell of 78 atoms whose images lie 12.1 Å apart. There, at one mean-value k-point, away from Γ, VASP relaxed 14 defect structures with PBEsol, and then, with r²SCAN, the best at each charge that the defect held. A relaxation stops, often at its first step in the second functional, once it is predicted to gain under 4 meV more in the first or 8 meV in the second, and that gain is counted. One that runs out of steps may have up to 50 meV left. The size correction (after Kumagai and Oba) uses a static permittivity of 15.1 to 15.5 by axis.", "H₂ is taken as no richer than at 1000 K and 1 bar, and all else is at 0 K.", "Only its likeliest places were calculated, so a lower one may have been missed. Only the nearest neighbours are listed, so longer bonds may be left out.", "The remaining notes are on the crystal's structure and ground state.", "The gap in r²SCAN is typically 20 to 30% too narrow, by our tests."], "values": {"host_band_gap_eV": 1.92, "stable_charges": [1, -1], "transition_levels": [{"charges": "+1/-1", "above_valence_band_eV": 1.27, "below_conduction_band_eV": 0.66}], "formation_energy_with_fermi_level_at_valence_band_top_eV": {"+1": 0.72, "-1": 3.26}, "formation_energy_with_fermi_level_in_mid_gap_eV": 1.69, "growth_for_these_energies": {"favours_the_defect": "most", "chemical_potentials_from_elements_at_0_K_eV": {"H": -0.71}, "in_equilibrium_with": ["H₂ gas at 1000 K and 1 bar"]}}, "structure": {"origin_choice": 2, "cell": {"a": 12.182, "c": 5.7}, "sites": [["Cu", "16f", 0.0121, 0.0481, 0.6893], ["Si", "4a", 0, 0.25, 0.125], ["P", "16f", 0.0886, 0.1356, 0.3715], ["P", "16f", 0.1536, 0.4776, 0.1041]], "relaxed_in": "r²SCAN", "starting_structure": "a calculated one from the Materials Project"}, "ground_state": {"method": "r²SCAN", "program": "our DFT code", "energy_above_hull_meV_per_atom": 8, "magnetic_order": "none"}, "notes_on_the_results": {"notes": ["Aligned by the mean electrostatic potential, HSE06's valence-band top lies 0.41 eV below r²SCAN's, and its conduction-band bottom 0.08 eV above r²SCAN's, whose gap is 1.43 eV with the supercell's settings. Unless it is said below, a deep level stays put while those edges move, so its depth changes by that edge's shift.", "The level (+1/−1) takes more than one electron at once (negative U), and there the charge 0 lies 0.64 eV higher by a hydrogen-like estimate.", "At a charge of +1, it has 1 P at 1.46 Å. At a charge of −1, it has 1 P at 1.43 Å.", "H is bonded at −1 as it is at +1, so it isn't a hydride there, and the two electrons are on the host."]}, "run_times": {"this_property": ["Our DFT code, r²SCAN single point (26 atoms, 24 k-points): 16 s on 4 vCPUs (AMD EPYC).", "Our DFT code, HSE06 single point with band energies (26 atoms, 45 k-points, bands at 4 k-points): 5.0 min on 16 vCPUs (AMD EPYC).", "Our DFT code, r²SCAN single point with band energies (26 atoms, 45 k-points, bands at 4 k-points): 15 s on 4 vCPUs (AMD EPYC).", "Our DFT code, r²SCAN DFPT Γ-point phonons, permittivity and Born charges with their ground state (26 atoms, 45 k-points, further k-points of its own for the field's response): 1.7 min on 16 vCPUs (AMD EPYC).", "pydefect, finite-size charge corrections, 14 runs: 2 s each on 4 vCPUs, summing to 28 s.", "Its runs, timed or not, include those on the perfect crystal, and any on an element, but not those behind its hull of competing phases."]}}